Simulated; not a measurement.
{"material": "Fd-3m MgCu₂(100) on Cmcm Zr₃AlN(010)", "family": "joints between two conductors", "design": {"substrate": "Zr3AlN", "film": "MgCu2", "fit": 1}, "method": "One abrupt interface between two stoichiometric slabs in vacuum, at 0 K, with the film strained to the substrate. Indices are on the axes of each space group's standard setting. Each crystal was relaxed beforehand in r²SCAN+rVV10 in VASP. The learned potential PET-MAD ranked its faces and endings, and with D3 chose the arrangement, and but for magnetic metals and some other magnets set the film's thinning and inner displacements and each slab's far face, which DFT holds as they are. r²SCAN+rVV10 in our DFT code (PAW, 480 eV, dipole correction) relaxed up to 6 Å on each side of the interface, and the same atoms of each slab alone, for up to three pairs of endings. The values are those of the pair with the highest work of separation less the cost of its two cuts, which is the potential's less what the bare slabs gain in DFT.", "check_against_measurements": {"summary": "The works were compared with published values for 30 pairs. The 6 pairs of solid elements, whose values rest on estimated surface energies, were 0.27 J/m² off (root mean square), but the 24 of a metal on a carbide, nitride or boride, mostly measured as liquid drops and then raised by 28% (the median by which the solid metals' calculated surface energies exceed their liquids' measured surface tensions), were 1.3 J/m² too high on average, and their differences hardly beat predicting none (1.15 against 1.26 J/m²). The work functions of 41 faces, nearly all of elements, were 0.31 eV off, and 0.11 eV too low on average. Works between other compounds, and the distance, are unchecked. About a fifth of the library was added after this comparison: most of its magnets, ordered alloys and semimetals, every crystal of over 24 atoms, and those with Pr, Nd or a noble gas.", "properties": {"work of separation": {"bar": "missed, with an error in a change of 1.18 J/m², against a bar of 0.45 and 1.44 for predicting no change", "least_change_taken_as_resolved": "1.45 J/m²"}, "contact potential": {"bar": "missed, with an error in a change of 0.41 eV, against a bar of 0.30 and 0.82 for predicting no change", "least_change_taken_as_resolved": "0.45 eV"}}}, "warnings": ["Nothing tests how far the two crystals would react in time, or whether this interface could be grown. Other faces, endings or oxygen contents can give very different values."], "caution": "Some of these results are doubtful; see the notes after them.", "substrate": {"formula": "Zr3AlN", "space_group": "Cmcm", "lattice_lengths_A": [3.361, 11.527, 8.983], "face": "(010)", "cells_in_the_ending": 1, "outer_planes_before_relaxing": "Zr₂, Zr at 0.9 Å, N₂ at 1.5 Å, Zr at 2.0 Å", "on_the_relaxed_bare_face": "each element's outermost atom lies at a depth of 0.0 Å for Zr, 1.3 Å for N and 4.2 Å for Al", "bare_work_function_eV": 3.98}, "film": {"formula": "MgCu2", "space_group": "Fd-3m", "lattice_lengths_A": [6.94, 6.94, 6.94], "face": "(100)", "cells_in_the_ending": 1, "outer_planes_before_relaxing": "Cu₂, Mg at 0.9 Å, Cu₂ at 1.7 Å, Mg at 2.6 Å", "on_the_relaxed_bare_face": "each element's outermost atom lies at a depth of 0.0 Å for Cu and 0.6 Å for Mg", "note": "The lattice lengths are the unstrained crystal's, and the bare levels the strained film's.", "bare_work_function_eV": 4.33}, "fit": "5 cells of MgCu₂(100) on 4 of Zr₃AlN(010), with [001] along [100], in 120.8 Å² and 185 atoms; the film is strained by +3.5% and −3.1% in the plane and +0.2% along its normal", "values": {"work_of_separation_J_per_m2": 3.32, "shortest_distance_across_A": 2.48, "contact_potential_eV": 0.34}, "standard_errors": {}, "definitions": {"work_of_separation_J_per_m2": "The energy to part the interface into two relaxed slabs, with the film still strained.", "shortest_distance_across_A": "The shortest distance between an atom of the substrate and one of the film.", "contact_potential_eV": "The film's work function less the substrate's, on the bare faces that join."}, "search": ["the learned potential PET-MAD, with D3's dispersion, relaxed 48 placings of 6 pairs of endings, and has a work of separation of 3.58 J/m² for this one", "Zr₃AlN ends, before relaxing and in one cell of its face, in Zr₂, Zr at 0.9 Å, N₂ at 1.5 Å, Zr at 2.0 Å", "MgCu₂ ends, before relaxing and in one cell of its face, in Cu₂, Mg at 0.9 Å, Cu₂ at 1.7 Å, Mg at 2.6 Å"], "other_endings": ["in the same DFT with Zr₃AlN ending in Al₂, Zr₂ at 1.5 Å, Zr at 2.4 Å, N₂ at 2.9 Å, which ranks 0.30 J/m² behind: contact potential +0.21 eV and work of separation 3.03 J/m², with a bare work function of 4.11 eV for Zr₃AlN and Cu–Al nearest across (its joined cell's furthest atom, of Al, moved 2.62 Å; less sure, for a rearranged joined cell)", "in the same DFT with Zr₃AlN ending in Al, Zr₂ at 1.5 Å, Zr at 2.4 Å, N₂ at 2.9 Å (the cut goes through a plane of Al₂, and leaves it partly filled, with Al), which ranks 0.37 J/m² behind: contact potential −0.45 eV and work of separation 2.91 J/m², with a bare work function of 4.78 eV for Zr₃AlN and Cu–Al nearest across (its joined cell's furthest atom, of Cu, moved 2.48 Å; less sure, for a rearranged joined cell)"], "bonding": "shortest distance across 2.48 Å (Cu–Zr, the film's atom first); contacts within 1.17 times their covalent radii and 0.7 Å of both atoms' shortest: Cu–Zr 30.6 per nm² at 2.48–3.38 Å, Mg–Zr 5.8 per nm² at 3.03–3.27 Å", "structure": {"cell_A": [[-6.722, 0.0, 0.0], [-3.361, -17.965, 0.0], [0.0, 0.0, 35.84]], "symbols": "Al Al Zr Zr Zr N N Zr Zr Zr Al Al Zr Zr Zr N N Zr Zr Zr Al Al Zr Zr Zr N N Zr Zr Zr Al Al Zr Zr Zr N N Zr Zr Zr Al Al Zr Zr Zr N N Zr Zr Zr Al Al Zr Zr Zr N N Zr Zr Zr Al Al Zr Zr Zr N N Zr Zr Zr Al Al Zr Zr Zr N N Zr Zr Zr Mg Cu Cu Mg Cu Cu Mg Cu Cu Mg Cu Cu Mg Cu Cu Mg Cu Cu Mg Cu Cu Mg Cu Cu Mg Cu Cu Mg Cu Cu Mg Cu Cu Mg Cu Cu Mg Cu Cu Mg Cu Cu Mg Cu Cu Mg Cu Cu Mg Cu Cu Mg Cu Cu Mg Cu Cu Mg Cu Cu Mg Cu Cu Mg Cu Cu Mg Cu Cu Mg Cu Cu Mg Cu Cu Mg Cu Cu Mg Cu Cu Mg Cu Cu Mg Cu Cu Mg Cu Cu Mg Cu Cu Mg Cu Cu Mg Cu Cu Mg Cu Cu Mg Cu Cu", "substrate_atoms": 80, "positions_from_the_learned_potential_A": [[-5.04, -2.25, 6.58], [-6.72, -6.74, 6.75], [-6.72, -0.4, 8.02], [-6.72, -4.1, 8.03], [-5.04, -6.74, 9.01], [-5.04, -9.0, 9.48], [-5.04, -4.48, 9.48], [-5.04, -2.25, 10.02], [-6.72, -8.61, 10.95], [-6.72, -4.86, 10.95], [-6.73, -2.24, 12.33], [-5.03, -6.74, 12.33], [-5.05, -0.4, 13.79], [-5.05, -4.09, 13.75], [-6.75, -6.73, 14.6], [-6.68, -8.96, 15.19], [-6.74, -4.51, 15.21], [-3.39, -2.29, 15.79], [-4.99, -8.39, 16.62], [-5.07, -5.06, 16.56], [-1.68, -2.25, 6.58], [-3.36, -6.74, 6.75], [-3.36, -0.4, 8.02], [-3.36, -4.1, 8.03], [-1.68, -6.74, 9.01], [-8.4, -9.0, 9.48], [-1.68, -4.48, 9.48], [-1.68, -2.25, 10.02], [-3.36, -8.61, 10.95], [-3.36, -4.86, 10.95], [-3.37, -2.24, 12.33], [-1.68, -6.73, 12.32], [-1.71, -0.4, 13.75], [-1.7, -4.09, 13.78], [-3.32, -6.73, 14.61], [-3.34, -8.95, 15.2], [-3.36, -4.52, 15.23], [-6.75, -2.24, 15.72], [-1.62, -8.61, 16.61], [-1.66, -4.84, 16.74], [-5.04, -11.23, 6.58], [-6.72, -15.72, 6.75], [-6.72, -9.38, 8.02], [-6.72, -13.08, 8.03], [-5.04, -15.72, 9.01], [-1.68, -0.01, 9.48], [-5.04, -13.47, 9.48], [-5.04, -11.23, 10.02], [-6.72, -17.59, 10.95], [-6.72, -13.85, 10.95], [-6.71, -11.26, 12.34], [-5.06, -15.72, 12.39], [-5.03, -9.37, 13.74], [-5.05, -13.11, 13.84], [-6.78, -15.7, 14.73], [-3.42, -0.02, 15.25], [-6.74, -13.48, 15.35], [-3.36, -11.2, 15.7], [-5.07, -17.44, 16.52], [-5.05, -13.97, 16.78], [-8.4, -11.23, 6.58], [-3.36, -15.72, 6.75], [-3.36, -9.38, 8.02], [-3.36, -13.08, 8.03], [-8.4, -15.72, 9.01], [-5.04, -0.01, 9.48], [-8.41, -13.47, 9.48], [-8.4, -11.23, 10.02], [-3.36, -17.59, 10.95], [-3.36, -13.85, 10.95], [-3.36, -11.27, 12.35], [-8.39, -15.72, 12.38], [-8.38, -9.38, 13.73], [-8.39, -13.1, 13.84], [-3.33, -15.7, 14.68], [-10.07, -17.94, 15.22], [-3.38, -13.5, 15.32], [-6.65, -11.22, 15.76], [-8.42, -17.71, 16.78], [-8.47, -13.75, 16.82], [-3.08, -12.56, 29.26], [-3.88, -8.05, 28.51], [-2.28, -9.87, 28.51], [-4.76, -10.76, 27.62], [-3.93, -13.45, 26.8], [-2.23, -11.67, 26.8], [-3.08, -8.97, 25.92], [-3.91, -11.66, 25.07], [-5.61, -9.86, 25.07], [-8.12, -10.76, 24.2], [-3.92, -9.86, 23.36], [-5.6, -11.66, 23.36], [-3.09, -12.58, 22.51], [-3.97, -8.09, 21.59], [-2.27, -9.87, 21.64], [-4.85, -10.8, 20.86], [-3.89, -13.54, 19.73], [-2.35, -11.74, 20.0], [-3.25, -9.17, 19.15], [-4.04, -11.71, 18.2], [-5.85, -10.17, 18.23], [-6.44, -16.15, 29.26], [-7.24, -11.64, 28.51], [-5.64, -13.47, 28.51], [-8.12, -14.35, 27.62], [-7.29, -17.04, 26.8], [-5.59, -15.26, 26.8], [-6.44, -12.56, 25.92], [-7.28, -15.25, 25.07], [-8.97, -13.46, 25.07], [-4.76, -14.35, 24.2], [-7.28, -13.46, 23.36], [-8.96, -15.25, 23.36], [-6.43, -16.15, 22.42], [-7.31, -11.64, 21.64], [-5.58, -13.42, 21.62], [-8.2, -14.36, 20.74], [-7.58, -16.88, 19.84], [-5.75, -15.06, 19.82], [-6.53, -12.56, 19.13], [-7.01, -15.64, 17.86], [-8.33, -11.04, 17.85], [-3.08, -5.37, 29.26], [-3.88, -0.86, 28.51], [-2.28, -2.69, 28.51], [-4.76, -3.58, 27.62], [-3.93, -6.26, 26.8], [-2.23, -4.48, 26.8], [-3.08, -1.78, 25.92], [-3.91, -4.47, 25.07], [-5.61, -2.68, 25.07], [-1.4, -3.58, 24.2], [-3.92, -2.68, 23.36], [-5.6, -4.47, 23.36], [-3.06, -5.4, 22.48], [-3.87, -0.82, 21.59], [-2.18, -2.68, 21.61], [-4.62, -3.41, 20.89], [-3.91, -6.18, 20.01], [-2.01, -4.64, 19.91], [-2.99, -1.72, 18.96], [-3.73, -4.17, 18.51], [-5.42, -2.56, 18.03], [-6.44, -1.78, 29.26], [-3.88, -15.24, 28.51], [-9.01, -17.06, 28.51], [-4.76, -17.95, 27.62], [-0.57, -2.67, 26.8], [-5.59, -0.89, 26.8], [-3.08, -16.15, 25.92], [-0.55, -0.88, 25.07], [-5.61, -17.05, 25.07], [-8.12, -17.95, 24.2], [-3.92, -17.05, 23.36], [-2.24, -0.88, 23.36], [-6.38, -1.83, 22.58], [-3.96, -15.27, 21.56], [-8.97, -17.06, 21.7], [-1.23, -0.14, 21.0], [-7.16, -2.73, 19.92], [-5.56, -0.88, 19.89], [-3.23, -16.02, 18.9], [-0.55, -1.0, 18.26], [-5.52, -17.24, 18.95], [-6.44, -8.96, 29.26], [-7.24, -4.46, 28.51], [-5.64, -6.28, 28.51], [-1.4, -7.17, 27.62], [-7.29, -9.85, 26.8], [-5.59, -8.07, 26.8], [-6.44, -5.37, 25.92], [-7.28, -8.07, 25.07], [-2.25, -6.27, 25.07], [-4.76, -7.17, 24.2], [-7.28, -6.27, 23.36], [-2.24, -8.07, 23.36], [-6.48, -8.93, 22.46], [-7.24, -4.46, 21.72], [-5.62, -6.32, 21.67], [-1.4, -7.19, 20.62], [-7.4, -9.76, 19.88], [-5.62, -8.0, 19.64], [-6.21, -5.07, 19.36], [-7.02, -6.87, 17.95], [-3.08, -6.73, 17.91]], "relaxed_positions_A": [[-5.04, -2.25, 6.58], [-6.72, -6.74, 6.75], [-6.72, -0.4, 8.02], [-6.72, -4.1, 8.03], [-5.04, -6.74, 9.01], [-5.04, -9.0, 9.48], [-5.04, -4.48, 9.48], [-5.04, -2.25, 10.02], [-6.72, -8.61, 10.95], [-6.72, -4.86, 10.95], [-6.73, -2.24, 12.33], [-5.04, -6.73, 12.36], [-5.05, -0.39, 13.8], [-5.05, -4.1, 13.75], [-6.74, -6.75, 14.63], [-6.68, -8.98, 15.2], [-6.74, -4.5, 15.23], [-3.41, -2.3, 15.82], [-4.98, -8.43, 16.62], [-5.07, -5.06, 16.57], [-1.68, -2.25, 6.58], [-3.36, -6.74, 6.75], [-3.36, -0.4, 8.02], [-3.36, -4.1, 8.03], [-1.68, -6.74, 9.01], [-8.4, -9.0, 9.48], [-1.68, -4.48, 9.48], [-1.68, -2.25, 10.02], [-3.36, -8.61, 10.95], [-3.36, -4.86, 10.95], [-3.37, -2.25, 12.33], [-1.68, -6.74, 12.34], [-1.7, -0.41, 13.76], [-1.7, -4.1, 13.78], [-3.32, -6.74, 14.64], [-3.32, -8.97, 15.22], [-3.37, -4.52, 15.22], [-6.75, -2.25, 15.77], [-1.62, -8.63, 16.63], [-1.68, -4.9, 16.72], [-5.04, -11.23, 6.58], [-6.72, -15.72, 6.75], [-6.72, -9.38, 8.02], [-6.72, -13.08, 8.03], [-5.04, -15.72, 9.01], [-1.68, -0.01, 9.48], [-5.04, -13.47, 9.48], [-5.04, -11.23, 10.02], [-6.72, -17.59, 10.95], [-6.72, -13.85, 10.95], [-6.71, -11.25, 12.35], [-5.05, -15.72, 12.4], [-5.02, -9.37, 13.74], [-5.05, -13.11, 13.82], [-6.77, -15.71, 14.73], [-3.42, -0.03, 15.26], [-6.73, -13.49, 15.33], [-3.35, -11.22, 15.69], [-5.06, -17.44, 16.52], [-5.04, -13.97, 16.75], [-8.4, -11.23, 6.58], [-3.36, -15.72, 6.75], [-3.36, -9.38, 8.02], [-3.36, -13.08, 8.03], [-8.4, -15.72, 9.01], [-5.04, -0.01, 9.48], [-8.41, -13.47, 9.48], [-8.4, -11.23, 10.02], [-3.36, -17.59, 10.95], [-3.36, -13.85, 10.95], [-3.36, -11.26, 12.35], [-8.4, -15.72, 12.38], [-8.38, -9.36, 13.73], [-8.38, -13.11, 13.82], [-3.33, -15.71, 14.68], [-10.07, -17.94, 15.22], [-3.37, -13.5, 15.29], [-6.65, -11.23, 15.76], [-8.42, -17.65, 16.78], [-8.45, -13.81, 16.78], [-3.08, -12.54, 29.33], [-3.88, -8.03, 28.57], [-2.28, -9.85, 28.57], [-4.76, -10.74, 27.68], [-3.93, -13.43, 26.86], [-2.23, -11.65, 26.87], [-3.08, -8.95, 25.98], [-3.91, -11.64, 25.14], [-5.61, -9.84, 25.14], [-8.12, -10.74, 24.27], [-3.92, -9.84, 23.43], [-5.6, -11.64, 23.43], [-3.1, -12.55, 22.56], [-3.97, -8.05, 21.63], [-2.29, -9.84, 21.69], [-4.87, -10.81, 20.88], [-3.9, -13.49, 19.78], [-2.36, -11.7, 20.04], [-3.26, -9.19, 19.17], [-4.06, -11.69, 18.2], [-5.91, -10.19, 18.23], [-6.44, -16.13, 29.33], [-7.24, -11.62, 28.57], [-5.64, -13.45, 28.57], [-8.12, -14.34, 27.68], [-7.29, -17.02, 26.86], [-5.59, -15.24, 26.87], [-6.44, -12.54, 25.98], [-7.28, -15.23, 25.14], [-8.97, -13.44, 25.14], [-4.76, -14.33, 24.27], [-7.28, -13.44, 23.43], [-8.96, -15.23, 23.43], [-6.43, -16.12, 22.48], [-7.32, -11.63, 21.68], [-5.6, -13.42, 21.66], [-8.19, -14.34, 20.81], [-7.53, -16.88, 19.88], [-5.72, -15.07, 19.87], [-6.53, -12.59, 19.13], [-6.96, -15.63, 17.9], [-8.35, -11.09, 17.86], [-3.08, -5.35, 29.33], [-3.88, -0.84, 28.57], [-2.28, -2.67, 28.57], [-4.76, -3.56, 27.68], [-3.93, -6.24, 26.86], [-2.23, -4.46, 26.87], [-3.08, -1.76, 25.98], [-3.91, -4.45, 25.14], [-5.61, -2.66, 25.14], [-1.4, -3.56, 24.27], [-3.92, -2.66, 23.43], [-5.6, -4.45, 23.43], [-3.06, -5.4, 22.53], [-3.86, -0.8, 21.66], [-2.19, -2.65, 21.66], [-4.62, -3.39, 20.92], [-3.97, -6.15, 20.0], [-2.08, -4.58, 20.01], [-2.96, -1.7, 18.99], [-3.7, -4.14, 18.49], [-5.37, -2.5, 18.07], [-6.44, -1.76, 29.33], [-3.88, -15.22, 28.57], [-9.01, -17.04, 28.57], [-4.76, -17.93, 27.68], [-0.57, -2.65, 26.86], [-5.59, -0.87, 26.87], [-3.08, -16.13, 25.98], [-0.55, -0.86, 25.14], [-5.61, -17.03, 25.14], [-8.12, -17.93, 24.27], [-3.92, -17.03, 23.43], [-2.24, -0.86, 23.43], [-6.38, -1.81, 22.63], [-3.95, -15.24, 21.62], [-8.95, -17.03, 21.74], [-1.23, -0.11, 21.05], [-7.18, -2.67, 19.98], [-5.54, -0.87, 19.97], [-3.21, -15.98, 18.95], [-0.48, -0.94, 18.31], [-5.47, -17.24, 18.96], [-6.44, -8.94, 29.33], [-7.24, -4.44, 28.57], [-5.64, -6.26, 28.57], [-1.4, -7.15, 27.68], [-7.29, -9.84, 26.86], [-5.59, -8.05, 26.87], [-6.44, -5.35, 25.98], [-7.28, -8.05, 25.14], [-2.25, -6.25, 25.14], [-4.76, -7.15, 24.27], [-7.28, -6.25, 23.43], [-2.24, -8.05, 23.43], [-6.49, -8.9, 22.49], [-7.25, -4.43, 21.77], [-5.65, -6.29, 21.69], [-1.43, -7.17, 20.55], [-7.4, -9.77, 19.92], [-5.63, -8.03, 19.69], [-6.28, -4.98, 19.35], [-6.92, -6.89, 17.93], [-3.11, -6.75, 17.94]], "largest_force_eV_per_A": 0.027}, "notes_on_the_results": {"warnings": ["The joined cell has rearranged, moving an atom of Cu in MgCu₂ by 2.4 Å, and another search could end elsewhere.", "The crystals have begun to react or mix, and the values include that. These atoms have lost at least half of their shortest bonds to their own crystal, and are bonded to the other: 1 Cu of MgCu₂ (from Cu to Zr)."]}, "run_times": ["structure search with the learned potential PET-MAD and D3 (185 atoms): 400 s on 16 vCPUs (AMD EPYC).", "r²SCAN+rVV10 relaxation of a slab in our DFT code, 7 runs (80 to 185 atoms): 137 to 1,464 s each on 16 vCPUs (AMD EPYC).", "r²SCAN+rVV10 single point of a slab in our DFT code, 7 runs (80 to 185 atoms): 56 to 659 s each on 16 vCPUs (AMD EPYC, Intel Xeon)."]}